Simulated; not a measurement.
{"step": "Ru(tmm)(CO)3* → Ru(CO)3* + tmm*", "abbreviations": {"tmm": "trimethylenemethane, C4H6"}, "face": "Ru(0001)", "about": "Part of a network of reactions for the thermal atomic layer deposition of Ru on itself. The slab was cut from the crystal at rev-vdW-DF2's lattice (a = 2.711, c = 4.276 Å), and is 6.4 Å thick, with its lowest 50% of atoms held. In rev-vdW-DF2's tests of this slab with Cl, CO and an adatom, a finer k-mesh than the energies' moved an energy of adsorption by up to 0.01 eV (0.5%), a wider cell (where the site was the same) by 0.01 eV (0.6%), and more held layers by 0.07 eV (3.3%), where the percentages are of those energies' mean size.", "method": "Plane-wave PAW DFT in our DFT code. rev-vdW-DF2 made the structures and vibrations, from starts that learned potentials proposed, and r²SCAN+rVV10, optB88-vdW and RPBE are single points on those structures. optB88-vdW is close kin to rev-vdW-DF2, so their agreement shows little, and RPBE has no dispersion, so it binds large fragments too weakly. A star marks what is adsorbed. Each fragment is alone in its cell on a clean face, where a film that grows is crowded and rough. Energies are electronic, with no zero-point energy unless they say so. The slab is Ru100, with its lowest 50 atoms held, in a cell of 1.59 nm² by 25 Å, with a dipole correction. Its k-mesh is 2×2 shifted for structures and 3×3 shifted for energies, which are extrapolated from a Gaussian smearing of 0.2 eV. Each energy had a search for lower electronic states. rev-vdW-DF2's also tested for a magnet, and the other methods have spin only where it found one. Wavenumbers are with the slab held still, so by the reduced mass the stretch of a bond to one of its atoms is too low, by up to about half where that atom is much the lighter. Reactants and products are each at their lowest found, and apart, from runs that aren't among those timed here. For a metal complex that any cycle doses, a whole silane, H2, O2, O3 and N2O, that is only among the forms in which it lands from the gas. Free molecules and solids were relaxed in rev-vdW-DF2 too, in cells and meshes of their own, and each method has one cutoff for them and the slab. Atoms count as bonded within 1.22 times the sum of their covalent radii plus 0.1 Å, and hollows of different stacking aren't told apart.", "search": "The learned potential PET-MAD began 32 scans, and refined the lowest, which it also tried at 24 other places. Another learned potential climbed from 32 copies of the lowest tops. DFT tried 3 of the lowest paths, and a lower one may exist. Moves between sites and conformers are taken to be faster than the step. One calculator jumped between all these structures, which is the likely cause of any warning on its trajectory's energy.", "known_errors": ["Against 15 barriers of small molecules on Ru, Rh, Ir and NiAl, derived from measurements (three are those of functionals that match molecular beams, one of them RPBE), the mean absolute error was 0.41 eV (46% of the mean size) in rev-vdW-DF2, 0.50 (55%) in r²SCAN+rVV10, 0.35 (39%) in optB88-vdW and 0.16 (18%) in RPBE. On average rev-vdW-DF2 put the 7 from the gas 0.56 eV (77%) too low, the 5 splittings on the surface 0.29 eV (31%) too low and the 3 recombinations 0.28 eV (22%) too high. In rev-vdW-DF2, 29 differences between them of over 0.2 eV (0.87 on average) were 58% off, and 86% had the right sign. So rev-vdW-DF2 missed our pass mark (0.2 eV and 25%, with differences under 50% off and 85% right in sign). RPBE met it. Trends between faces are barely tested. No measured case had a halogen, a precursor or a large ligand, or was on Mo or a silicide.", "In all 26 whole reactions that were checked against tabulated enthalpies (of metal halides, carbonyls and RuO₄), all four methods put the way from the gaseous precursor to the film too far uphill, by a mean 1.6 to 1.9 eV a molecule (47% to 57% of the mean size). Their spread doesn't show this error, and how it's shared among the steps is unknown.", "A random 162 steps were searched again on PET-MAD alone, about three times as hard and from another seed. In rev-vdW-DF2 its top was over 0.1 eV lower (about 14% of a typical barrier) in 24, and that much higher in 11. Only 10 of the lower ones were converged saddles that lead to the products, and those were at most 0.5 eV lower.", "As a test of the program alone, VASP made r²SCAN+rVV10 single points on the same structures for 1099 steps of smaller fragments without spin. Its barriers differed from our DFT code's by a mean 0.004 eV (0.6% of their mean size), and by at most 0.03."], "outcome": "The top is a saddle that was converged on DFT's forces, with a negative curvature along its mode. DFT relaxations from its two sides gave the structures before and after it. Those could stop at 0.05 eV/Å, so either may be a shelf and no true minimum. It's the highest point of a path of several stages, not all of which DFT followed. The reactants are still whole on both sides of this saddle, so it only changes how they're bound. A further search went on from there towards the products, and its top lies 0.20 eV lower in rev-vdW-DF2.", "top_above_the_reactants_eV": {"rev-vdW-DF2": 0.41, "r²SCAN+rVV10": 0.39, "optB88-vdW": 0.49, "RPBE": 0.68, "range": "0.29 eV, 59% of their mean size (0.10 eV without RPBE)"}, "top_above_the_free_molecule_eV": {"rev-vdW-DF2": -2.99, "r²SCAN+rVV10": -3.6, "optB88-vdW": -2.72, "RPBE": -0.39, "range": "3.21 eV, 132% of their mean size (0.88 eV without RPBE)", "signs": "agree"}, "reaction_energy_eV": {"rev-vdW-DF2": -1.14, "r²SCAN+rVV10": -1.18, "optB88-vdW": -1.15, "RPBE": -1.01, "range": "0.17 eV, 15% of their mean size (0.04 eV without RPBE)", "signs": "agree"}, "rates": {"about": "By transition-state theory, at kT/h over the highest in free energy of the top and the two sides, with no tunnelling, diffusion or count of equivalent paths. Where two fragments meet, a constant is per site, and is to be multiplied by both coverages. The adsorbate's atoms vibrate harmonically on a rigid slab, with imaginary modes and those under 50 cm⁻¹ raised to that, which understates the entropy of what is loosely bound.", "°C": [200, 300, 400], "forward": {"rev-vdW-DF2_zero_point_change_to_the_top_eV": -0.06, "rev-vdW-DF2_prefactor_over_the_top_at_300_°C_per_s": "1.6e+12", "log10_rate_constant_per_s": {"rev-vdW-DF2": [8.4, 9.1, 9.6], "r²SCAN+rVV10": [8.6, 9.3, 9.7], "optB88-vdW": [7.6, 8.4, 9.0], "RPBE": [5.6, 6.8, 7.6], "range": [3.0, 2.5, 2.1], "range_without_RPBE": [1.0, 0.9, 0.7]}}, "backward": {"rev-vdW-DF2_zero_point_change_to_the_top_eV": -0.07, "rev-vdW-DF2_prefactor_over_the_top_at_300_°C_per_s": "4.6e+12", "log10_rate_constant_per_s": {"rev-vdW-DF2": [-3.2, -0.4, 1.5], "r²SCAN+rVV10": [-3.4, -0.6, 1.4], "optB88-vdW": [-4.2, -1.2, 0.9], "RPBE": [-4.7, -1.6, 0.5], "range": [1.5, 1.2, 1.0], "range_without_RPBE": [1.0, 0.8, 0.6]}}, "from_the_gas": {"about": "Of an ideal gas that is trapped at every collision, and then either leaves or takes this step, on 15 sites a nm².", "collisions_per_site_and_s_at_10_Pa": [5200.0, 4700.0, 4400.0], "log10_chance_per_collision": {"rev-vdW-DF2": [0.0, 0.0, 0.0], "r²SCAN+rVV10": [0.0, 0.0, 0.0], "optB88-vdW": [0.0, 0.0, 0.0], "RPBE": [-0.9, -1.7, -2.3], "range": [0.9, 1.7, 2.3], "range_without_RPBE": [0.0, 0.0, 0.0]}}}, "in_rev-vdW-DF2": {"apart": {"Ru(tmm)(CO)3*": "Ru to 3 Ru; C to 3 Ru; H to 1 Ru; C to 1 Ru (×2)", "Ru(CO)3*": "Ru to 3 Ru; C to 3 Ru; C to 1 Ru (×2)", "tmm*": "C to 1 Ru (×3)"}, "along_the_path": {"before": {"eV_against_the_top_on_the_structures_mesh": -0.34, "parting_Ru1–C2_Å": 2.23, "bonded": "Ru to 3 Ru; C to 3 Ru; C to 1 Ru (×2)"}, "top": {"eV_against_the_top_on_the_structures_mesh": 0.0, "parting_Ru1–C2_Å": 2.17, "bonded": "Ru to 3 Ru; C to 2 Ru; H to 1 Ru; C to 3 Ru; O to 1 Ru (×2); C to 1 Ru"}, "after": {"eV_against_the_top_on_the_structures_mesh": -0.65, "parting_Ru1–C2_Å": 2.17, "bonded": "Ru to 3 Ru; C to 2 Ru (×2); H to 1 Ru; C to 1 Ru; O to 1 Ru (×2); C to 3 Ru"}}, "at_the_top": {"bonds_to_the_slab_Å": {"Ru1–Ru(s)": [2.64, 2.69, 3.14], "C6–Ru(s)": [2.18, 2.4], "H8–Ru(s)": [1.99], "C12–Ru(s)": [2.12, 2.12, 2.25], "O13–Ru(s)": [2.18], "C14–Ru(s)": [2.03], "O15–Ru(s)": [2.27]}, "own_bonds_Å": {"Ru1–C2": 2.17, "Ru1–C5": 2.44, "C2–C5": 1.46, "C5–C6": 1.49, "C6–H8": 1.15, "C5–C9": 1.42, "Ru1–C12": 2.17, "C12–O13": 1.25, "Ru1–C14": 1.98, "C14–O15": 1.23, "Ru1–C16": 1.9, "C16–O17": 1.15}, "bader_charge_e": -1.18, "bader_charges_e": {"Ru1": 0.63, "C2": -0.13, "C5": -0.05, "C6": -0.28, "C9": -0.17, "C12": 0.37, "O13": -1.05, "C14": 0.54, "O15": -1.1, "C16": 0.96, "O17": -1.1}, "work_function_eV": {"clean": 5.29, "with_it": 4.97}, "d_band_centre_of_the_bonded_atoms_when_clean_eV": -1.46, "largest_move_of_a_slab_atom_Å": 0.12, "wavenumbers_cm-1": "141i 50 61 77 92 110 131 147 156 196 205 266 299 318 328 343 357 372 393 415 431 453 456 459 503 560 571 622 677 755 813 880 906 966 980 1038 1130 1226 1289 1321 1371 1419 1426 1490 1994 2417 2706 2830 3010 3082 3094", "structure_Å": "Ru1 0.00 0.00 2.24; C2 -0.54 1.71 3.46; H3 -0.25 1.55 4.50; H4 -1.57 2.06 3.36; C5 0.45 2.36 2.62; C6 0.13 3.58 1.82; H7 -0.77 4.10 2.22; H8 1.01 4.31 1.96; C9 1.75 1.81 2.60; H10 2.57 2.39 2.10; H11 2.13 1.20 3.42; C12 1.34 -1.53 1.50; O13 2.29 -2.08 2.11; C14 -1.69 -0.92 1.81; O15 -2.52 -1.75 2.21; C16 0.21 -0.93 3.88; O17 0.27 -1.54 4.86; Ru(s) 1.39 -0.04 -0.01; Ru(s) -0.06 2.28 0.08; Ru(s) -1.48 -0.03 0.00; Ru(s) 1.32 4.62 0.02; Ru(s) 2.75 -2.46 0.01; Ru(s) -0.02 -2.40 0.12; Ru(s) -2.75 -2.43 0.05"}}, "notes": ["Whatever has over nine atoms other than H is in a wider cell than the rest. Each energy is taken against its own cell's clean slab."], "notes_on_the_results": {"doubts": ["Ru(CO)3* has a ligand that touches its Ru only by another atom than the usual C, which is 2.60 Å away."]}, "run_times": ["a search for a fragment's poses with the learned potential PET-MAD (117 atoms): 906 s on 16 vCPUs (AMD EPYC).", "a search for a step's saddles with the learned potential PET-MAD, 3 runs (117 atoms): 2,198 to 2,959 s each on 16 vCPUs (AMD EPYC).", "rev-vdW-DF2 search for a saddle and its ends in our DFT code, with the learned potential PET-MAD choosing the steps, 2 runs (117 atoms): 1,931 to 3,599 s each on 16 vCPUs (AMD EPYC).", "rev-vdW-DF2 relaxation of a slab in our DFT code (100 atoms): 82 s on 16 vCPUs (AMD EPYC).", "rev-vdW-DF2 single point on a slab in our DFT code, with a search for lower electronic states, 2 runs (100 atoms): 47 to 779 s each on 16 vCPUs (AMD EPYC).", "r²SCAN+rVV10 single point on a slab in our DFT code, with a search for lower electronic states, 2 runs (100 to 117 atoms): 266 to 291 s each on 16 vCPUs (AMD EPYC).", "optB88-vdW single point on a slab in our DFT code, with a search for lower electronic states, 2 runs (100 to 117 atoms): 78 to 109 s each on 16 vCPUs (AMD EPYC).", "RPBE single point on a slab in our DFT code, with a search for lower electronic states, 2 runs (100 to 117 atoms): 54 to 81 s each on 16 vCPUs (AMD EPYC).", "searches for saddles and their ends with a learned potential, and not DFT (117 atoms): 28 s on one shared H100.", "a run of our DFT code that needed more memory (117 atoms): 709 s on 16 vCPUs (AMD EPYC).", "rev-vdW-DF2 single point on a slab in our DFT code, with a search for lower electronic states (117 atoms): 431 s on 32 vCPUs (AMD EPYC).", "rev-vdW-DF2 force constants of an adsorbate by finite differences in our DFT code, 3 runs (117 atoms): 875 to 1,776 s each on 16 vCPUs (AMD EPYC, Intel Xeon)."]}